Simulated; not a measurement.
{"formula": "C15H7FO2", "space_group": "P-1", "property": "band gap under pressure", "method": {"name": "r²SCAN+rVV10, from cells of slightly less and more volume with the shape and atoms relaxed, at 0 K", "program": "dft", "known_error": "In our tests of r²SCAN on nine mostly stiff crystals without moments, the gap's dE/d ln V was on average 1.0 eV from the measured one and its dE/dP 7 meV per GPa, though a soft crystal's error per GPa can be many times that."}, "notes": ["Its molecules, chains or layers are only weakly bound to one another, so the modulus, and any slope per GPa, is rough.", "The remaining notes are on the crystal's structure and ground state.", "In a crystal of molecules, the gap in r²SCAN+rVV10 was typically 35 to 45% narrower than by G₀W₀ in our tests."], "caution": "Some of these results are doubtful; see the notes after them.", "structure": {"cell": {"a": 6.992, "b": 9.074, "c": 9.312, "alpha": 67.53, "beta": 88.64, "gamma": 67}, "sites": [["C", "2i", 0.1376, 0.131, 0.2721], ["C", "2i", 0.1534, 0.2385, 0.1209], ["C", "2i", 0.1697, 0.9586, 0.3114], ["C", "2i", 0.2001, 0.1687, 0.009], ["C", "2i", 0.2175, 0.8866, 0.2], ["C", "2i", 0.2252, 0.3904, 0.7398], ["C", "2i", 0.2301, 0.9949, 0.0532], ["C", "2i", 0.2329, 0.2304, 0.8435], ["C", "2i", 0.2644, 0.4117, 0.5869], ["C", "2i", 0.2812, 0.0907, 0.7943], ["C", "2i", 0.2819, 0.9383, 0.9282], ["C", "2i", 0.3048, 0.6548, 0.1132], ["C", "2i", 0.3101, 0.2758, 0.5383], ["C", "2i", 0.319, 0.1135, 0.6422], ["C", "2i", 0.3205, 0.7699, 0.9586], ["H", "2i", 0.1009, 0.1809, 0.3626], ["H", "2i", 0.1353, 0.3701, 0.0973], ["H", "2i", 0.1907, 0.4972, 0.7764], ["H", "2i", 0.2587, 0.536, 0.5039], ["H", "2i", 0.3388, 0.2988, 0.4183], ["H", "2i", 0.3555, 0.0067, 0.6052], ["H", "2i", 0.3678, 0.7097, 0.8758], ["O", "2i", 0.2509, 0.7195, 0.2304], ["O", "2i", 0.3342, 0.5031, 0.1523], ["F", "2i", 0.1592, 0.8583, 0.4585]], "relaxed_in": "r²SCAN+rVV10", "starting_structure": "a measured one from the Crystallography Open Database"}, "values": {"gap_slope_with_pressure_meV_per_GPa": -50.7, "gap_slope_with_log_volume_eV": 0.65, "least_direct_gap_slope_with_log_volume_eV": 0.76, "hydrostatic_bulk_modulus_GPa": 12.7}, "ground_state": {"method": "r²SCAN+rVV10", "program": "dft", "energy_above_hull_meV_per_atom": 262, "band_gap_eV": 2.13, "magnetic_order": "none"}, "notes_on_the_results": {"notes": ["With 2% less and more volume (steps of 0.02 in ln V), and the shape and atoms relaxed, the pressure changes by +0.28 and −0.23 GPa, which is a bulk modulus of 12.7 GPa. Each 1% of volume changes a by 0.42%, b by 0.23% and c by 0.32%, and the angles too.", "The r²SCAN+rVV10 gap changes by −14 meV when squeezed and by +12 meV when stretched, so dE/d ln V is 0.65 eV and dE/dP is −50.7 meV per GPa.", "The least direct gap changes by −15 meV when squeezed and by +15 meV when stretched, so its dE/d ln V is 0.76 eV and its dE/dP is −59.5 meV per GPa.", "A slope of under 1 eV in the volume is within the method's error, so even its sign is unsure.", "The remaining notes are on the crystal's structure and ground state.", "Its volume ends 6% smaller than in the measured structure from which it began. The calculation leaves out thermal and zero-point expansion."]}, "run_times": {"this_property": ["r²SCAN+rVV10 relaxation in a fixed cell, 11 runs (50 atoms, 80 k-points): from 25 s (1 step) to 2.9 min (9 steps) on 16 vCPUs (Intel Xeon), summing to 16 min.", "r²SCAN+rVV10 single point with band energies, 3 runs (50 atoms, 24 k-points, bands at 55 k-points): 16 to 25 s each on 16 vCPUs (Intel Xeon), summing to 57 s.", "Together these used 4.5 vCPU-hours."]}}